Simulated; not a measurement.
{"formula": "AgAu4", "space_group": "I4/m", "property": "electric field gradients and quadrupole couplings", "method": {"name": "r²SCAN", "program": "dft", "known_error": "These runs use's own PAW data, which differ from the ground state's."}, "notes": ["The gradients are for atoms at rest. Vzz is the tensor's principal value of largest size. A coupling is the size of eQVzz/h, for the isotope's tabulated quadrupole moment Q (Stone, IAEA, INDC(NDS)-0833, 2021).", "Spin–orbit coupling is left out, which can move the gradients at and beside Au. In our tests it moved some heavy elements' by next to nothing, and Bi's in Bi₂Se₃ by over half."], "caution": "Some of these results are doubtful; see the notes after them.", "values": {"sites": {"Ag": {"Vzz_1e21_V_per_m2": -0.19, "asymmetry": 0.0}, "Au": {"Vzz_1e21_V_per_m2": -1.66, "asymmetry": 0.97, "Vzz_axis": "at right angles to c", "isotope": "197Au", "quadrupole_coupling_size_MHz": 22.0, "highest_NQR_line_MHz": 12.6}}}, "structure": {"cell": {"a": 6.509, "c": 4.124}, "sites": [["Ag", "2a", 0, 0, 0], ["Au", "8h", 0.2004, 0.3997, 0]], "relaxed_in": "r²SCAN", "starting_structure": "a calculated one from the Alexandria database"}, "ground_state": {"method": "r²SCAN", "program": "dft", "energy_above_hull_meV_per_atom": 4, "magnetic_order": "none"}, "notes_on_the_results": {"notes": ["At Au, a coarser mesh of k-points changes the gradient by 5%.", "By Löwdin's projections in the DFT code, Au's d orbitals hold 9.79 electrons, and dxy + dx²−y² − (dxz + dyz)/2 − dz² is +0.01, with z along the axis of Vzz. These counts move charge from anions to cations, so they compare only between sites with like neighbours, and to about 0.03 electron. A positive imbalance makes Vzz more positive, but uneven p orbitals, which aren't counted, often outweigh it.", "The gradient at Au is less sure than the known error says. Those of linear gold(I) were 11 to 38% too small, and those of square-planar gold(III) up to 1.9 mm/s off, most of all where the measured one is near zero.", "At Ag, a coarser mesh of k-points may change the gradient by up to a quarter, or by 0.04 × 10²¹ V/m² where it is small.", "Where the asymmetry is near 1, Vzz's sign and axis say little."]}, "run_times": {"this_property": ["r²SCAN single point with electric field gradients (5 atoms, 4,860 k-points): 1.9 min on 4 vCPUs (Intel Xeon).", "r²SCAN single point with electric field gradients on a coarser k-mesh as a check (5 atoms, 2,592 k-points): 16 s on 4 vCPUs (Intel Xeon).", "r²SCAN single point (5 atoms, 1,215 k-points): 16 s on 4 vCPUs (AMD EPYC).", "Together these used 9.9 vCPU-minutes."]}}